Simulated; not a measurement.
{"conductor": "TaN (WC type)", "space_group": "P-6m2 (187)", "shape": "a free-standing (0001) film with both faces ending in Ta", "atoms_in_the_bare_cut's_repeat": "Ta3N2", "cover_on_the_upper_face": "N", "nominal_thickness_nm_at_r²SCAN's_lattice": 0.72, "series": ["The (0001) films of TaN (WC type) with both faces ending in Ta, with N on the upper face", "Covers on the 0.72 nm (0001) film of TaN (WC type) with both faces ending in Ta"], "about": "The ballistic conductance counts the channels that are open along the current, with the atoms at rest. It's the most that this perfect periodic structure could pass, with ideal contacts, and isn't a resistivity: a real line conducts far less once it's longer than a mean free path, and roughness can scatter its surface's states most.", "method": "Plane-wave PAW DFT in VASP, in r²SCAN, PBEsol, RPBE and PBEsol+SOC, at 450 eV, with the datasets N and Ta_pv, about 13 Å of vacuum and no dipole correction. The structure is r²SCAN's, and in PBEsol and RPBE it's scaled evenly to that method's own bulk volume, without being relaxed again. PBEsol+SOC adds spin–orbit coupling to PBEsol's converged potential, without further self-consistency. The self-consistent run, which gives the work function, has a Gaussian smearing of 0.06 eV, and k-points that span 60 Å or more. In its fixed potential we took the bands and their slopes at 240 k-points in r²SCAN. Our own script then continued each level linearly across its cell of that mesh, found the chemical potential at 300 K, and averaged the number of open channels over the electrons' energies. The bulk's values are calculated likewise, along the same direction. The nominal thickness is that of a layer that holds the conductor's atoms at the bulk's mean volume for an atom. The adsorption energy is over the bare film and half of a molecule of N2, at 0 K and with no zero-point energy, so a negative one binds. 1 fΩ m² is 10⁻¹⁵ Ω m², and one quantum is 77.5 µS.", "structure_found_by": "It's a flat cut through the crystal. It keeps r²SCAN's bulk lattice along its plane, in the shortest repeat. PBEsol relaxed all its atoms, both as cut and from a shaken start with no symmetry. The shaken one ended no lower, to within 4 meV, so r²SCAN then relaxed the other. Longer repeats and other packings weren't searched, so it needn't be the lowest form, and a real film might reconstruct or break up. One N atom in each 2 of those repeats was then set on the upper face at 6 places in turn, and the whole film was shaken and relaxed in PBEsol. Those ended up to 0.13 eV apart, and r²SCAN relaxed the lowest, in any symmetry that it nearly had and that cost it no energy. It did the same for the next that was over 0.02 eV higher, and this is the lower of the two. Other coverages, other orders and starts beneath the face weren't tried. The cover has one atom in every 2 repeats of the bare film, or 6.7 per nm². It's perfectly ordered, so it changes the bands but scatters nothing. Its atoms lie 2.9 Å apart, in rows that are 5.1 Å apart and run at 60° to [11-20] and 30° to [1-100]. r²SCAN's relaxation has 0.1 eV of smearing, and k-points that span 40 Å or more. With those it also tried a start with parallel moments and one with mixed signs. No moment of 0.1 μB stayed that lowers the cell by 3 meV, so the final runs start with no spin. r²SCAN was also searched again with its final run's settings, from parallel and mixed moments, and the lowest settled state is taken if it's over 3 meV lower, in that method alone and with no further relaxation. The bare film, with which it's compared, is magnetic.", "tests": "Our sums gave free electrons' exact conductance within 1% in one, two and three dimensions, but they can miscount at a node or a small gap, usually upwards, unless the mesh there is very fine. Several metals' bulk conductances are within about 1% of those that a second code, our DFT code, gave by another method, and CoSi's and CuAl2's within 3%. A finer mesh moved most tested bulks' by at most about 1%. In seven films, of Cu, Ru, Mo, NiAl, MoP, CoSi and NbAs, a cutoff of 600 eV, 5 Å more vacuum, denser k-points or a finer mesh for the bands moved r²SCAN's conductance by at most 1.1%, its excess energy by 0.4% and its work function by 0.03 eV (0.7%). ", "lab_check": "The conductance hasn't been checked against measurements. The work functions missed our check, on 24 clean faces of ten elements, in films of 1.5 nm or more, against Derry, Kern and Worth's recommended values (as arXiv:1902.07811 quotes them). On average r²SCAN's were 0.28 eV (5.9%) off, PBEsol's 0.20 eV (4.2%) and RPBE's 0.41 eV (8.7%), mostly too low, where our mark was 5%. Their changes between faces were 38 to 43% off, against a mark of 35%, though about 89% had the right sign.", "doubts": ["Some of these results are doubtful; see the notes after them."], "results": {"r²SCAN": {"ballistic_conductance_along": {"[11-20]": {"in_quanta_of_2e2_over_h_per_nm_of_width": 6.97, "per_area_of_the_cross_section_per_fOhm_m2": 0.749, "the_bulk's_per_fOhm_m2": 0.0358, "over_the_bulk's": 20.9, "over_the_bare_film's": 1.14, "quanta_with_the_chemical_potential_shifted_by_eV": {"-0.2": 7.55, "-0.1": 7.43, "+0.1": 6.62, "+0.2": 6.39}, "conductivity_over_the_bulk's_if_all_states_had_one_lifetime": 17.5}, "[1-100]": {"in_quanta_of_2e2_over_h_per_nm_of_width": 6.44, "per_area_of_the_cross_section_per_fOhm_m2": 0.691, "the_bulk's_per_fOhm_m2": 0.0358, "over_the_bulk's": 19.3, "over_the_bare_film's": 1.09, "quanta_with_the_chemical_potential_shifted_by_eV": {"-0.2": 7.26, "-0.1": 6.97, "+0.1": 6.0, "+0.2": 5.67}, "conductivity_over_the_bulk's_if_all_states_had_one_lifetime": 15.6}}, "density_of_states_at_the_chemical_potential_per_eV_and_atom_of_the_conductor": 0.482, "the_bulk's_density_of_states": 0.0277, "mean_of_the_two_faces'_work_functions_eV": 5.37, "adsorption_energy_eV_per_atom": -2.6, "another_state_of_the_spins": {"from": "larger starting moments", "the_cell's_energy_over_the_state_above_eV": -0.003, "moments_muB": {"least": 0.0, "most": 0.17, "sum": 0.34}}}, "PBEsol": {"lengths_scaled_by": 0.9952, "ballistic_conductance_along": {"[11-20]": {"in_quanta_of_2e2_over_h_per_nm_of_width": 7.28, "per_area_of_the_cross_section_per_fOhm_m2": 0.786, "the_bulk's_per_fOhm_m2": 0.0464, "over_the_bulk's": 16.9, "over_the_bare_film's": 0.885, "quanta_with_the_chemical_potential_shifted_by_eV": {"-0.2": 8.29, "-0.1": 8.15, "+0.1": 7.01, "+0.2": 6.94}, "conductivity_over_the_bulk's_if_all_states_had_one_lifetime": 15.4}, "[1-100]": {"in_quanta_of_2e2_over_h_per_nm_of_width": 6.73, "per_area_of_the_cross_section_per_fOhm_m2": 0.727, "the_bulk's_per_fOhm_m2": 0.0464, "over_the_bulk's": 15.7, "over_the_bare_film's": 0.823, "quanta_with_the_chemical_potential_shifted_by_eV": {"-0.2": 7.75, "-0.1": 7.52, "+0.1": 6.35, "+0.2": 6.23}, "conductivity_over_the_bulk's_if_all_states_had_one_lifetime": 13.8}}, "density_of_states_at_the_chemical_potential_per_eV_and_atom_of_the_conductor": 0.476, "the_bulk's_density_of_states": 0.0345, "mean_of_the_two_faces'_work_functions_eV": 5.38, "adsorption_energy_eV_per_atom": -2.52}, "RPBE": {"lengths_scaled_by": 1.0087, "ballistic_conductance_along": {"[11-20]": {"in_quanta_of_2e2_over_h_per_nm_of_width": 7.02, "per_area_of_the_cross_section_per_fOhm_m2": 0.747, "the_bulk's_per_fOhm_m2": 0.0413, "over_the_bulk's": 18.1, "over_the_bare_film's": 0.856, "quanta_with_the_chemical_potential_shifted_by_eV": {"-0.2": 7.76, "-0.1": 7.67, "+0.1": 6.65, "+0.2": 6.45}, "conductivity_over_the_bulk's_if_all_states_had_one_lifetime": 15.5}, "[1-100]": {"in_quanta_of_2e2_over_h_per_nm_of_width": 6.48, "per_area_of_the_cross_section_per_fOhm_m2": 0.69, "the_bulk's_per_fOhm_m2": 0.0413, "over_the_bulk's": 16.7, "over_the_bare_film's": 0.795, "quanta_with_the_chemical_potential_shifted_by_eV": {"-0.2": 7.44, "-0.1": 7.18, "+0.1": 6.02, "+0.2": 5.75}, "conductivity_over_the_bulk's_if_all_states_had_one_lifetime": 13.9}}, "density_of_states_at_the_chemical_potential_per_eV_and_atom_of_the_conductor": 0.519, "the_bulk's_density_of_states": 0.034, "mean_of_the_two_faces'_work_functions_eV": 5.15, "adsorption_energy_eV_per_atom": -2.07}, "PBEsol+SOC": {"lengths_scaled_by": 0.9952, "ballistic_conductance_along": {"[11-20]": {"in_quanta_of_2e2_over_h_per_nm_of_width": 7.2, "per_area_of_the_cross_section_per_fOhm_m2": 0.777, "the_bulk's_per_fOhm_m2": 0.019, "over_the_bulk's": 40.9, "over_the_bare_film's": 0.882, "quanta_with_the_chemical_potential_shifted_by_eV": {"-0.2": 8.13, "-0.1": 7.83, "+0.1": 6.93, "+0.2": 6.81}, "conductivity_over_the_bulk's_if_all_states_had_one_lifetime": 38.8}, "[1-100]": {"in_quanta_of_2e2_over_h_per_nm_of_width": 6.64, "per_area_of_the_cross_section_per_fOhm_m2": 0.717, "the_bulk's_per_fOhm_m2": 0.019, "over_the_bulk's": 37.8, "over_the_bare_film's": 0.824, "quanta_with_the_chemical_potential_shifted_by_eV": {"-0.2": 7.62, "-0.1": 7.24, "+0.1": 6.27, "+0.2": 6.1}, "conductivity_over_the_bulk's_if_all_states_had_one_lifetime": 34.8}}, "density_of_states_at_the_chemical_potential_per_eV_and_atom_of_the_conductor": 0.501, "the_bulk's_density_of_states": 0.0251}}, "agreement_on_the_conductance_per_area": {"[11-20]": {"range_across_methods_as_percent_of_their_mean": 5, "it_is": "above the bulk's in every method"}, "[1-100]": {"range_across_methods_as_percent_of_their_mean": 5, "it_is": "above the bulk's in every method"}}, "inside_the_film": {"about": "In r²SCAN. The shares of the conductance along [11-20] weigh each state by its projections on the atoms' spheres, which favour d orbitals.", "layers": 5, "spacings_of_the_top_layers_in_the_bulk_and_here_A": [[1.443, 1.528], [1.443, 1.413], [1.443, 1.42]], "the_cover": {"atoms_per_nm2": 6.7, "height_over_the_conductor's_highest_atom_A": 1.04, "bonds_within_1.25_times_its_shortest_A": {"Ta": [1.94, 2.04, 2.04]}, "percent_of_the_conductance": 5.8}, "percent_of_the_conductance_by_layer_from_the_top": [["Ta2", 26.4], ["N2", 1.5], ["Ta2", 7.4], ["N2", 2.3], ["Ta2", 56.6]]}, "structure_in_r²SCAN": {"repeat_A": [[4.4058, 2.5437, 0.0], [-1.4686, 2.5437, 0.0]], "currents'_directions": {"[11-20]": [1.0, 0.0, 0.0], "[1-100]": [0.0, -1.0, 0.0]}, "atoms_A": [["Ta", 0.029, 0.016, 7.531], ["N", 2.965, 1.711, 8.999], ["Ta", 0.032, 0.018, 10.415], ["N", 2.964, 1.711, 11.823], ["Ta", 0.024, 0.014, 13.307], ["Ta", 1.498, 2.56, 7.533], ["N", 4.436, 4.257, 8.995], ["Ta", 1.496, 2.559, 10.419], ["N", 4.428, 4.251, 11.836], ["Ta", 1.506, 2.565, 13.408], ["N", 3.073, 1.774, 14.449]]}, "notes_on_the_results": {"doubts": ["In r²SCAN two starts ended in different states of the spins. ", "Of the bare film. It has moments in r²SCAN, unlike the bulk in these runs. r²SCAN tends to overestimate a metal's moments, so they may be too large or spurious.", "Of the bare film. The methods differ by over half on the largest moment, which is part of their spread.", "Of the bare film. "]}, "run_times": ["r²SCAN relaxation of a bulk crystal, in VASP, 4 runs (1 to 2 atoms): 11 to 44 s each on 16 vCPUs (AMD EPYC, Intel Xeon).", "r²SCAN bands of a bulk crystal, in VASP (2 atoms): 494 s on 16 vCPUs (AMD EPYC).", "PBEsol relaxation of a bulk crystal, in VASP, 4 runs (1 to 2 atoms): 5 to 15 s each on 16 vCPUs (AMD EPYC, Intel Xeon).", "PBEsol bands of a bulk crystal, in VASP (2 atoms): 133 s on 16 vCPUs (Intel Xeon).", "RPBE relaxation of a bulk crystal, in VASP, 4 runs (1 to 2 atoms): 8 to 30 s each on 16 vCPUs (AMD EPYC).", "RPBE bands of a bulk crystal, in VASP (2 atoms): 160 s on 16 vCPUs (AMD EPYC).", "PBEsol bands with spin–orbit coupling of a bulk crystal, in VASP (2 atoms): 772 s on 16 vCPUs (AMD EPYC).", "PBEsol relaxation of a film, in VASP, 10 runs (5 to 11 atoms): 44 to 1,561 s each on 16 vCPUs (AMD EPYC, Intel Xeon).", "r²SCAN relaxation of a film, in VASP, 5 runs (5 to 11 atoms): 73 to 693 s each on 16 vCPUs (AMD EPYC, Intel Xeon).", "r²SCAN single point of a film, in VASP, 15 runs (5 to 11 atoms): 110 to 5,099 s each on 16 vCPUs (AMD EPYC, Intel Xeon).", "r²SCAN bands of a film, in VASP, 3 runs (5 to 11 atoms): 361 to 1,892 s each on 16 vCPUs (AMD EPYC, Intel Xeon).", "r²SCAN single point of a bulk crystal, in VASP, 2 runs (1 to 2 atoms): 32 to 65 s each on 16 vCPUs (Intel Xeon).", "PBEsol bands of a film, in VASP, 2 runs (5 to 11 atoms): 162 to 503 s each on 16 vCPUs (AMD EPYC, Intel Xeon).", "PBEsol single point of a film, in VASP, 3 runs (5 atoms): 84 to 170 s each on 16 vCPUs (AMD EPYC, Intel Xeon).", "PBEsol single point of a bulk crystal, in VASP, 2 runs (1 to 2 atoms): 11 to 13 s each on 16 vCPUs (AMD EPYC).", "RPBE bands of a film, in VASP, 2 runs (5 to 11 atoms): 304 to 459 s each on 16 vCPUs (AMD EPYC).", "RPBE single point of a film, in VASP, 3 runs (5 atoms): 78 to 154 s each on 16 vCPUs (AMD EPYC, Intel Xeon).", "RPBE single point of a bulk crystal, in VASP, 2 runs (1 to 2 atoms): 8 to 24 s each on 16 vCPUs (AMD EPYC).", "PBEsol bands with spin–orbit coupling of a film, in VASP, 2 runs (5 to 11 atoms): 280 to 3,242 s each on 16 vCPUs (AMD EPYC).", "r²SCAN relaxation of a molecule, in VASP, 2 runs (2 atoms): 21 to 35 s each on 16 vCPUs (AMD EPYC).", "r²SCAN single point of a molecule, in VASP (2 atoms): 20 s on 16 vCPUs (AMD EPYC).", "PBEsol relaxation of a molecule, in VASP, 2 runs (2 atoms): 8 to 25 s each on 16 vCPUs (AMD EPYC, Intel Xeon).", "PBEsol single point of a molecule, in VASP (2 atoms): 11 s on 16 vCPUs (AMD EPYC).", "RPBE relaxation of a molecule, in VASP, 2 runs (2 atoms): 7 to 18 s each on 16 vCPUs (AMD EPYC, Intel Xeon).", "RPBE single point of a molecule, in VASP (2 atoms): 19 s on 16 vCPUs (AMD EPYC)."]}